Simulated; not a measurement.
{"series": "Core levels of the products of the adsorption of ZrCl4 on Si(100)", "what_changes": "how the surface is ended", "about": "These values are gathered from the members' own records, and the series may have further members that aren't given here. A pair of members is compared in the methods that have both. The methods disagree on it if two put it in opposite orders, each by more than any stated margin, and it's otherwise too close to tell if one is within that margin. Signs are counted likewise. A percentage is null where the mean size is within the margin. Agreement between methods doesn't show that they're right.", "quantities": [{"quantity": "Zr 3d5/2 binding energy from the clean face's vacuum level, in eV", "methods_and_checks": ["Plane-wave PAW DFT in VASP 6.6.1, as the difference of total energies with and without a core hole, corrected on a surface for the hole's periodic images. Each functional takes the same structure, which r²SCAN+rVV10 in our DFT code relaxed, mostly from a learned potential's proposal. Each element's binding energies are tied to one measured line, so the functionals' agreement on their size shows little, and it's their changes between members that test them. The runs have a frozen core, and on our test molecules r²SCAN's 2p shifts of Al, Si, P and S were on average 6 to 7% larger than all-electron PySCF's, by up to 0.6 eV, and some metals' were off by as large a share or more. A small shift whose initial- and final-state parts nearly cancel can be off by a larger one. A member with unlike atoms of an element gives the sort that its note names. Unless the quantity names an element, that atom can be of another element from one member to the next, as the one that binds comes first. Outside metals each face has its own zero, its vacuum level, so a change of binding energy between faces includes that of their potentials, and spectra wouldn't show it as it stands. Members can differ in their site and coverage, and their own records have the known errors."], "members": [{"member": "bare Si(100), with buckled dimers (p(2×2))", "note": "3d5/2 of Zr in Cl2Zr, bonded to 2 Cl, and to 3 Si of the surface; its own record has a doubt; its sort is unchecked against measurements. Its energy was slow to settle, probably as electrons drifted into a level that the hole pulls down, so every functional's value may include some or all of that transfer.", "r²SCAN": 185.7, "HSE06": 185.61, "PBEsol": 185.38}, {"member": "Si(100)-(2×1), with one F on each dimer atom", "note": "3d5/2 of Zr in Cl3Zr, bonded to 3 Cl, and to 3 F of the surface; its own record has a doubt; its sort is unchecked against measurements. Its energy was slow to settle, probably as electrons drifted into a level that the hole pulls down, so every functional's value may include some or all of that transfer.", "HSE06": 188.52, "PBEsol": 188.03}]}, {"quantity": "shift from free ZrCl4's Zr bonded to 4 Cl, in eV", "methods_and_checks": ["Plane-wave PAW DFT in VASP 6.6.1, as the difference of total energies with and without a core hole, corrected on a surface for the hole's periodic images. Each functional takes the same structure, which r²SCAN+rVV10 in our DFT code relaxed, mostly from a learned potential's proposal. Each element's binding energies are tied to one measured line, so the functionals' agreement on their size shows little, and it's their changes between members that test them. The runs have a frozen core, and on our test molecules r²SCAN's 2p shifts of Al, Si, P and S were on average 6 to 7% larger than all-electron PySCF's, by up to 0.6 eV, and some metals' were off by as large a share or more. A small shift whose initial- and final-state parts nearly cancel can be off by a larger one. A member with unlike atoms of an element gives the sort that its note names. Unless the quantity names an element, that atom can be of another element from one member to the next, as the one that binds comes first. Outside metals each face has its own zero, its vacuum level, so a change of binding energy between faces includes that of their potentials, and spectra wouldn't show it as it stands. Members can differ in their site and coverage, and their own records have the known errors."], "members": [{"member": "bare Si(100), with buckled dimers (p(2×2))", "note": "3d5/2 of Zr in Cl2Zr, bonded to 2 Cl, and to 3 Si of the surface; counted from free ZrCl4's Zr bonded to 4 Cl; its own record has a doubt; its sort is unchecked against measurements. Its energy was slow to settle, probably as electrons drifted into a level that the hole pulls down, so every functional's value may include some or all of that transfer.", "r²SCAN": -3.65, "HSE06": -3.74, "PBEsol": -3.57}, {"member": "Si(100)-(2×1), with one F on each dimer atom", "note": "3d5/2 of Zr in Cl3Zr, bonded to 3 Cl, and to 3 F of the surface; counted from free ZrCl4's Zr bonded to 4 Cl; its own record has a doubt; its sort is unchecked against measurements. Its energy was slow to settle, probably as electrons drifted into a level that the hole pulls down, so every functional's value may include some or all of that transfer.", "HSE06": -0.83, "PBEsol": -0.92}]}, {"quantity": "Cl 2p3/2 binding energy from the clean face's vacuum level, in eV", "methods_and_checks": ["Plane-wave PAW DFT in VASP 6.6.1, as the difference of total energies with and without a core hole, corrected on a surface for the hole's periodic images. Each functional takes the same structure, which r²SCAN+rVV10 in our DFT code relaxed, mostly from a learned potential's proposal. Each element's binding energies are tied to one measured line, so the functionals' agreement on their size shows little, and it's their changes between members that test them. The runs have a frozen core, and on our test molecules r²SCAN's 2p shifts of Al, Si, P and S were on average 6 to 7% larger than all-electron PySCF's, by up to 0.6 eV, and some metals' were off by as large a share or more. A small shift whose initial- and final-state parts nearly cancel can be off by a larger one. A member with unlike atoms of an element gives the sort that its note names. Unless the quantity names an element, that atom can be of another element from one member to the next, as the one that binds comes first. Outside metals each face has its own zero, its vacuum level, so a change of binding energy between faces includes that of their potentials, and spectra wouldn't show it as it stands. Members can differ in their site and coverage, and their own records have the known errors."], "members": [{"member": "bare Si(100), with buckled dimers (p(2×2))", "note": "2p3/2 of Cl, bonded to Si of the surface; its sort is unchecked against measurements", "r²SCAN": 203.91, "HSE06": 203.84, "PBEsol": 203.85}, {"member": "Si(100)-(2×1), with one F on each dimer atom", "note": "2p3/2 of Cl, bonded to Si of the surface; its sort is unchecked against measurements", "r²SCAN": 205.09, "HSE06": 205.12, "PBEsol": 205.02}], "agreement": {"margin": 0.1, "all methods": {"on_each_member's_sign": {"agree": 2, "disagree": 0}, "on_each_pair's_order": {"agree": 1, "disagree": 0}}, "HSE06 against r²SCAN": {"on_each_member's_sign": {"agree": 2, "disagree": 0}, "on_each_pair's_order": {"agree": 1, "disagree": 0}, "mean_difference": -0.02, "mean_absolute_difference_as_percent_of_the_mean_size": 0.0, "mean_absolute_difference_in_changes_between_members_as_percent_of_their_mean_size": 8.5}, "PBEsol against r²SCAN": {"on_each_member's_sign": {"agree": 2, "disagree": 0}, "on_each_pair's_order": {"agree": 1, "disagree": 0}, "mean_difference": -0.065, "mean_absolute_difference_as_percent_of_the_mean_size": 0.0, "mean_absolute_difference_in_changes_between_members_as_percent_of_their_mean_size": 0.8}}}, {"quantity": "shift from free ZrCl4's Cl bonded to Zr, in eV", "methods_and_checks": ["Plane-wave PAW DFT in VASP 6.6.1, as the difference of total energies with and without a core hole, corrected on a surface for the hole's periodic images. Each functional takes the same structure, which r²SCAN+rVV10 in our DFT code relaxed, mostly from a learned potential's proposal. Each element's binding energies are tied to one measured line, so the functionals' agreement on their size shows little, and it's their changes between members that test them. The runs have a frozen core, and on our test molecules r²SCAN's 2p shifts of Al, Si, P and S were on average 6 to 7% larger than all-electron PySCF's, by up to 0.6 eV, and some metals' were off by as large a share or more. A small shift whose initial- and final-state parts nearly cancel can be off by a larger one. A member with unlike atoms of an element gives the sort that its note names. Unless the quantity names an element, that atom can be of another element from one member to the next, as the one that binds comes first. Outside metals each face has its own zero, its vacuum level, so a change of binding energy between faces includes that of their potentials, and spectra wouldn't show it as it stands. Members can differ in their site and coverage, and their own records have the known errors."], "members": [{"member": "bare Si(100), with buckled dimers (p(2×2))", "note": "2p3/2 of Cl, bonded to Si of the surface; counted from free ZrCl4's Cl bonded to Zr; its sort is unchecked against measurements", "r²SCAN": -2.09, "HSE06": -2.18, "PBEsol": -2.16}, {"member": "Si(100)-(2×1), with one F on each dimer atom", "note": "2p3/2 of Cl, bonded to Si of the surface; counted from free ZrCl4's Cl bonded to Zr; its sort is unchecked against measurements", "r²SCAN": -0.9, "HSE06": -0.91, "PBEsol": -0.98}], "agreement": {"margin": 0.1, "all methods": {"on_each_member's_sign": {"agree": 2, "disagree": 0}, "on_each_pair's_order": {"agree": 1, "disagree": 0}}, "HSE06 against r²SCAN": {"on_each_member's_sign": {"agree": 2, "disagree": 0}, "on_each_pair's_order": {"agree": 1, "disagree": 0}, "mean_difference": -0.05, "mean_absolute_difference_as_percent_of_the_mean_size": 3.3, "mean_absolute_difference_in_changes_between_members_as_percent_of_their_mean_size": 6.7}, "PBEsol against r²SCAN": {"on_each_member's_sign": {"agree": 2, "disagree": 0}, "on_each_pair's_order": {"agree": 1, "disagree": 0}, "mean_difference": -0.075, "mean_absolute_difference_as_percent_of_the_mean_size": 5.0, "mean_absolute_difference_in_changes_between_members_as_percent_of_their_mean_size": 0.8}}}, {"quantity": "shift from the substrate's own line, of a surface atom that the species has changed, in eV", "methods_and_checks": ["Plane-wave PAW DFT in VASP 6.6.1, as the difference of total energies with and without a core hole, corrected on a surface for the hole's periodic images. Each functional takes the same structure, which r²SCAN+rVV10 in our DFT code relaxed, mostly from a learned potential's proposal. Each element's binding energies are tied to one measured line, so the functionals' agreement on their size shows little, and it's their changes between members that test them. The runs have a frozen core, and on our test molecules r²SCAN's 2p shifts of Al, Si, P and S were on average 6 to 7% larger than all-electron PySCF's, by up to 0.6 eV, and some metals' were off by as large a share or more. A small shift whose initial- and final-state parts nearly cancel can be off by a larger one. A member with unlike atoms of an element gives the sort that its note names. Unless the quantity names an element, that atom can be of another element from one member to the next, as the one that binds comes first. Outside metals each face has its own zero, its vacuum level, so a change of binding energy between faces includes that of their potentials, and spectra wouldn't show it as it stands. Members can differ in their site and coverage, and their own records have the known errors."], "members": [{"member": "bare Si(100), with buckled dimers (p(2×2))", "note": "2p3/2 of surface Si bonded to 3 Si, and to Cl of the species; its sort is unchecked against measurements", "r²SCAN": 0.84, "HSE06": 0.85, "PBEsol": 0.76}, {"member": "Si(100)-(2×1), with one F on each dimer atom", "note": "2p3/2 of surface Si bonded to 3 Si, and to Cl of the species; its sort is unchecked against measurements", "r²SCAN": 0.83, "HSE06": 0.83, "PBEsol": 0.74}], "agreement": {"margin": 0.1, "all methods": {"on_each_member's_sign": {"agree": 2, "disagree": 0}, "on_each_pair's_order": {"agree": 0, "disagree": 0, "too_close_to_tell": 1}}, "HSE06 against r²SCAN": {"on_each_member's_sign": {"agree": 2, "disagree": 0}, "on_each_pair's_order": {"agree": 0, "disagree": 0, "too_close_to_tell": 1}, "mean_difference": 0.005, "mean_absolute_difference_as_percent_of_the_mean_size": 0.6, "mean_absolute_difference_in_changes_between_members_as_percent_of_their_mean_size": null}, "PBEsol against r²SCAN": {"on_each_member's_sign": {"agree": 2, "disagree": 0}, "on_each_pair's_order": {"agree": 0, "disagree": 0, "too_close_to_tell": 1}, "mean_difference": -0.085, "mean_absolute_difference_as_percent_of_the_mean_size": 10.2, "mean_absolute_difference_in_changes_between_members_as_percent_of_their_mean_size": null}}}]}